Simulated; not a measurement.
{"formula": "CuNiMnS4", "space_group": "Imma", "property": "magnetic ground state among collinear orders", "method": {"name": "r²SCAN", "program": "dft", "known_error": "On metals of V to Ni other than oxides and halides in our tests, it told rightly whether a magnet has a net moment or is an antiferromagnet in 82 of 96, made strong magnets' net moments 14% too large on average, and gave moments to 13 of 22 that have no magnetic order. Its competing phases and elements may have used any of our builds. Put on one zero, their energies agreed within 0.13 meV per atom in nine of ten, but about one magnetic run in fifty ended in another state."}, "notes": ["The moments are spins alone, and a site's is that within a sphere whose radius is about 0.4 of its atom's shortest bond.", "A label such as S1 counts that element's sites, in the structure's order.", "Moments that are too large can reverse the polarisation's sign, as they do in iron.", "In our tests r²SCAN made most magnetic metals' net moments too large, a few by over half. A weak moment can be several times too large, and even a large one may not be real.", "Without a U, r²SCAN can turn an insulating sulfide or selenide with moments into a metal, as r²SCAN did GaV₄S₈ in our tests, though most such metals had no gap in HSE06 either."], "caution": "Some of these results are doubtful; see the notes after them.", "values": {"magnetic_order": "ferrimagnetic", "kind_of_order_is_decided_in_this_method": true, "net_moment_μB_per_formula_unit": 1.99, "magnetisation_T": 0.21, "site_moments_μB": {"Ni": -0.81, "Mn": 2.86, "S1": -0.05, "S2": -0.05}, "spin_polarisation_at_fermi_level_percent": -69, "list_of_orders": [{"order": "parallel spins on Mn with Ni opposed", "energy_meV_per_magnetic_atom": 0}, {"order": "parallel spins on Mn with Ni opposed and other moments on Ni", "energy_meV_per_magnetic_atom": 32}, {"order": "spins opposed in all of the Mn–Mn pairs at 3.42 Å and all at 5.91 Å", "energy_meV_per_magnetic_atom": 34}, {"order": "spins opposed in half of the Mn–Mn pairs at 3.42 Å and half at 5.91 Å", "energy_meV_per_magnetic_atom": 38}]}, "structure": {"cell": {"a": 6.83, "b": 6.876, "c": 9.62}, "sites": [["Cu", "4e", 0, 0.25, 0.6225], ["Ni", "4a", 0, 0, 0], ["Mn", "4c", 0.25, 0.25, 0.25], ["S", "8h", 0, 0.0171, 0.2404], ["S", "8i", 0.2295, 0.25, 0.0094]], "relaxed_in": "r²SCAN", "starting_structure": "a calculated one from the Alexandria database"}, "ground_state": {"method": "r²SCAN", "program": "dft", "energy_above_hull_meV_per_atom": 2}, "notes_on_the_results": {"notes": ["By their coarse meshes of k-points, the list's energies can be several meV off.", "The polarisation is averaged over about 0.1 eV, and is negative since it favours the minority spin.", "Spins are opposed in all of the Mn–Ni pairs at 3.41 Å and in none of the Mn–Mn pairs at 3.42 Å.", "This is the lowest state found from 12 collinear starts. The list's distances and energies, per Ni or Mn atom, are from rougher runs with fewer k-points, on the structure relaxed from parallel spins. With the two compared states relaxed and with the full k-points, the best other state whose large spins aren't parallel lies 27 meV per Ni or Mn atom higher. The list leaves out further states, from +44 up."]}}